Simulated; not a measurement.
{"material": "Pm-3m TiIr₃(100) on Cmcm VB(010)", "family": "joints between two conductors", "design": {"substrate": "VB", "film": "TiIr3", "fit": 1}, "method": "One abrupt interface between two stoichiometric slabs in vacuum, at 0 K, with the film strained to the substrate. Indices are on the axes of each space group's standard setting. Each crystal was relaxed beforehand in r²SCAN+rVV10 in VASP. The learned potential PET-MAD ranked its faces and endings, and with D3 chose the arrangement, and but for magnetic metals and some other magnets set the film's thinning and inner displacements and each slab's far face, which DFT holds as they are. r²SCAN+rVV10 in our DFT code (PAW, 480 eV, dipole correction) relaxed up to 6 Å on each side of the interface, and the same atoms of each slab alone, for up to three pairs of endings. The values are those of the pair with the highest work of separation less the cost of its two cuts, which is the potential's less what the bare slabs gain in DFT.", "check_against_measurements": {"summary": "The works were compared with published values for 30 pairs. The 6 pairs of solid elements, whose values rest on estimated surface energies, were 0.27 J/m² off (root mean square), but the 24 of a metal on a carbide, nitride or boride, mostly measured as liquid drops and then raised by 28% (the median by which the solid metals' calculated surface energies exceed their liquids' measured surface tensions), were 1.3 J/m² too high on average, and their differences hardly beat predicting none (1.15 against 1.26 J/m²). The work functions of 41 faces, nearly all of elements, were 0.31 eV off, and 0.11 eV too low on average. Works between other compounds, and the distance, are unchecked. About a fifth of the library was added after this comparison: most of its magnets, ordered alloys and semimetals, every crystal of over 24 atoms, and those with Pr, Nd or a noble gas.", "properties": {"work of separation": {"bar": "missed, with an error in a change of 1.18 J/m², against a bar of 0.45 and 1.44 for predicting no change", "least_change_taken_as_resolved": "1.45 J/m²"}, "contact potential": {"bar": "missed, with an error in a change of 0.41 eV, against a bar of 0.30 and 0.82 for predicting no change", "least_change_taken_as_resolved": "0.45 eV"}}}, "warnings": ["Nothing tests how far the two crystals would react in time, or whether this interface could be grown. Other faces, endings or oxygen contents can give very different values."], "substrate": {"formula": "VB", "space_group": "Cmcm", "lattice_lengths_A": [3.031, 7.999, 2.955], "face": "(010)", "cells_in_the_ending": 1, "outer_planes_before_relaxing": "V, B at 0.7 Å, B at 1.7 Å, V at 2.4 Å", "on_the_relaxed_bare_face": "each element's outermost atom lies at a depth of 0.0 Å for V and 0.6 Å for B", "bare_work_function_eV": 4.02}, "film": {"formula": "TiIr3", "space_group": "Pm-3m", "lattice_lengths_A": [3.841, 3.841, 3.841], "face": "(100)", "cells_in_the_ending": 1, "outer_planes_before_relaxing": "Ir₂, TiIr at 1.9 Å", "on_the_relaxed_bare_face": "each element's outermost atom lies at a depth of 0.0 Å for Ir and 1.8 Å for Ti", "note": "The lattice lengths are the unstrained crystal's, and the bare levels the strained film's.", "bare_work_function_eV": 5.13}, "fit": "5 cells of TiIr₃(100) on 8 of VB(010), with [02-1] along [101], in 71.7 Å² and 156 atoms; the film is strained by −0.2% and −2.7% in the plane and +1.3% along its normal", "values": {"work_of_separation_J_per_m2": 5.78, "shortest_distance_across_A": 2.32, "contact_potential_eV": 1.11}, "standard_errors": {"work_of_separation_J_per_m2": 0.03, "contact_potential_eV": 0.67, "shortest_distance_across_A": 0.17}, "definitions": {"work_of_separation_J_per_m2": "The energy to part the interface into two relaxed slabs, with the film still strained.", "shortest_distance_across_A": "The shortest distance between an atom of the substrate and one of the film.", "contact_potential_eV": "The film's work function less the substrate's, on the bare faces that join.", "standard_errors": "Rough allowances for tied endings, a field in a slab, charge in r²SCAN's bands or a semimetal's gap on the k-mesh. They aren't statistical, and leave out the method's own error."}, "search": ["the learned potential PET-MAD, with D3's dispersion, relaxed 32 placings of 4 pairs of endings, and has a work of separation of 6.08 J/m² for this one", "VB ends, before relaxing and in one cell of its face, in V, B at 0.7 Å, B at 1.7 Å, V at 2.4 Å", "TiIr₃ ends, before relaxing and in one cell of its face, in Ir₂, TiIr at 1.9 Å"], "other_endings": ["in the same DFT with VB ending in B, V at 0.7 Å, V at 2.3 Å, B at 3.0 Å and TiIr₃ ending in TiIr, Ir₂ at 1.9 Å, which ranks 0.19 J/m² behind: contact potential −0.24 eV and work of separation 5.88 J/m², with a bare work function of 5.36 eV for VB, a bare work function of 5.12 eV for TiIr₃ and Ir–B nearest across (its joined cell's furthest atom, of B, moved 0.43 Å)", "in the same DFT with VB ending in B, V at 0.7 Å, V at 2.3 Å, B at 3.0 Å, which ranks 0.24 J/m² behind: contact potential −0.23 eV and work of separation 5.85 J/m², with a bare work function of 5.36 eV for VB and Ir–B nearest across (its joined cell's furthest atom, of B, moved 0.38 Å)", "another pair of endings ties with the first, in this ranking or in the potential's alone, so its values could have come first"], "bonding": "shortest distance across 2.32 Å (Ir–B, the film's atom first); contacts within 1.17 times their covalent radii and 0.7 Å of both atoms' shortest: Ir–B 2.8 per nm² at 2.32 Å, Ir–V 33.5 per nm² at 2.37–3.01 Å", "structure": {"cell_A": [[5.91, 6.062, 0.0], [-5.91, 6.062, 0.0], [0.0, 0.0, 35.84]], "symbols": "V B B V V B B V V B B V V B B V V B B V V B B V V B B V V B B V V B B V V B B V V B B V V B B V V B B V V B B V V B B V V B B V V B B V V B B V V B B V V B B V V B B V V B B V V B B V V B B V Ti Ir Ir Ir Ti Ir Ir Ir Ti Ir Ir Ir Ti Ir Ir Ir Ti Ir Ir Ir Ti Ir Ir Ir Ti Ir Ir Ir Ti Ir Ir Ir Ti Ir Ir Ir Ti Ir Ir Ir Ti Ir Ir Ir Ti Ir Ir Ir Ti Ir Ir Ir Ti Ir Ir Ir Ti Ir Ir Ir", "substrate_atoms": 96, "positions_from_the_learned_potential_A": [[-0.74, 3.03, 6.92], [-2.22, 4.54, 7.48], [-0.74, 4.55, 8.49], [-2.22, 6.06, 9.17], [-0.74, 4.55, 10.81], [-2.22, 3.03, 11.48], [-0.74, 3.03, 12.48], [-2.22, 4.55, 13.15], [-0.74, 3.04, 14.78], [-2.22, 4.56, 15.49], [-0.74, 4.55, 16.41], [-2.24, 6.1, 17.16], [-0.74, 6.06, 6.92], [-2.22, 7.57, 7.48], [-0.74, 7.58, 8.49], [-2.22, 9.09, 9.17], [-0.74, 7.58, 10.81], [-2.22, 6.06, 11.48], [-0.74, 6.06, 12.48], [-2.22, 7.58, 13.15], [-0.74, 6.06, 14.79], [-2.21, 7.59, 15.47], [-0.74, 7.58, 16.4], [-2.17, 9.1, 17.16], [-3.69, 6.06, 6.92], [0.74, 1.51, 7.48], [-3.69, 7.58, 8.49], [0.74, 3.03, 9.17], [-3.69, 7.58, 10.81], [-5.17, 6.06, 11.48], [-3.69, 6.06, 12.48], [0.74, 1.52, 13.14], [-3.7, 6.06, 14.8], [0.74, 1.51, 15.46], [-3.7, 7.58, 16.41], [0.75, 2.99, 17.15], [2.22, 3.03, 6.92], [0.74, 4.54, 7.48], [2.22, 4.55, 8.49], [0.74, 6.06, 9.17], [2.22, 4.55, 10.81], [0.74, 3.03, 11.48], [2.22, 3.03, 12.48], [0.74, 4.55, 13.15], [2.22, 3.04, 14.8], [0.74, 4.54, 15.49], [2.22, 4.55, 16.51], [0.69, 6.05, 17.16], [2.22, 6.06, 6.92], [0.74, 7.57, 7.48], [2.22, 7.58, 8.49], [0.74, 9.09, 9.17], [2.22, 7.58, 10.81], [0.74, 6.06, 11.48], [2.22, 6.06, 12.48], [0.74, 7.58, 13.15], [2.21, 6.06, 14.8], [0.74, 7.57, 15.47], [2.22, 7.58, 16.41], [0.76, 9.06, 17.16], [2.22, 9.09, 6.92], [0.74, 10.6, 7.48], [-3.69, 4.55, 8.49], [-5.17, 6.06, 9.17], [-3.69, 4.55, 10.81], [0.74, 9.09, 11.48], [2.22, 9.09, 12.48], [0.74, 10.61, 13.15], [2.22, 9.1, 14.8], [0.74, 10.6, 15.49], [-3.69, 4.55, 16.51], [-5.22, 6.06, 17.15], [-0.74, 9.09, 6.92], [3.69, 4.54, 7.48], [-0.74, 10.61, 8.49], [3.69, 6.06, 9.17], [-0.74, 10.61, 10.81], [-2.22, 9.09, 11.48], [-0.74, 9.09, 12.48], [3.69, 4.55, 13.15], [-0.73, 9.09, 14.79], [3.69, 4.56, 15.49], [-0.74, 10.61, 16.41], [3.69, 6.1, 17.15], [5.17, 6.06, 6.92], [3.69, 7.57, 7.48], [-0.74, 1.52, 8.49], [-2.22, 3.03, 9.17], [-0.74, 1.52, 10.81], [3.69, 6.06, 11.48], [5.17, 6.06, 12.48], [3.69, 7.58, 13.14], [5.17, 6.06, 14.78], [3.69, 7.59, 15.46], [-0.74, 1.52, 16.39], [-2.17, 3.03, 17.15], [1.61, 8.79, 28.82], [2.8, 6.36, 28.92], [3.39, 8.18, 26.99], [1.02, 6.96, 27.0], [1.61, 8.79, 25.0], [2.79, 6.36, 25.05], [3.38, 8.17, 23.09], [1.02, 6.97, 23.09], [1.6, 8.83, 21.19], [2.79, 6.3, 21.13], [3.36, 8.18, 19.32], [1.05, 7.02, 19.28], [-0.75, 1.51, 28.82], [0.43, 11.21, 28.92], [-4.89, 6.97, 26.99], [4.57, 5.75, 27.0], [-0.76, 1.51, 25.0], [0.43, 11.21, 25.05], [-4.88, 6.98, 23.09], [4.58, 5.74, 23.09], [-0.76, 1.52, 21.15], [0.5, 11.2, 21.13], [-4.86, 6.97, 19.32], [4.58, 5.73, 19.31], [0.43, 5.15, 28.82], [1.62, 2.72, 28.92], [2.2, 4.54, 26.99], [-0.16, 3.33, 27.0], [0.43, 5.15, 25.0], [1.61, 2.72, 25.05], [2.2, 4.54, 23.12], [-0.18, 3.34, 23.09], [0.48, 5.15, 21.19], [1.62, 2.79, 21.13], [2.21, 4.55, 18.81], [-0.17, 3.36, 19.31], [-1.93, 10.0, 28.82], [-0.75, 7.57, 28.92], [-0.16, 9.39, 26.99], [-2.52, 8.18, 27.0], [-1.94, 10.0, 25.0], [-0.75, 7.57, 25.05], [-0.16, 9.39, 23.1], [-2.52, 8.18, 23.1], [-1.98, 10.0, 21.19], [-0.75, 7.58, 21.12], [-0.21, 9.42, 19.29], [-2.55, 8.13, 19.27], [-3.12, 6.36, 28.82], [-1.93, 3.93, 28.92], [-1.34, 5.76, 26.99], [-3.71, 4.54, 27.0], [-3.12, 6.36, 25.0], [-1.94, 3.94, 25.05], [-1.34, 5.76, 23.1], [-3.71, 4.54, 23.12], [-3.11, 6.31, 21.19], [-2.0, 3.95, 21.13], [-1.29, 5.73, 19.3], [-3.7, 4.55, 18.81]], "relaxed_positions_A": [[-0.74, 3.03, 6.92], [-2.22, 4.54, 7.48], [-0.74, 4.55, 8.49], [-2.22, 6.06, 9.17], [-0.74, 4.55, 10.81], [-2.22, 3.03, 11.48], [-0.74, 3.03, 12.48], [-2.22, 4.55, 13.16], [-0.74, 3.03, 14.8], [-2.22, 4.56, 15.52], [-0.74, 4.54, 16.44], [-2.23, 6.11, 17.19], [-0.74, 6.06, 6.92], [-2.22, 7.57, 7.48], [-0.74, 7.58, 8.49], [-2.22, 9.09, 9.17], [-0.74, 7.58, 10.81], [-2.22, 6.06, 11.48], [-0.74, 6.06, 12.48], [-2.22, 7.58, 13.15], [-0.74, 6.06, 14.8], [-2.22, 7.59, 15.48], [-0.74, 7.58, 16.4], [-2.17, 9.09, 17.19], [-3.69, 6.06, 6.92], [0.74, 1.51, 7.48], [-3.69, 7.58, 8.49], [0.74, 3.03, 9.17], [-3.69, 7.58, 10.81], [-5.17, 6.06, 11.48], [-3.69, 6.06, 12.48], [0.74, 1.52, 13.15], [-3.7, 6.06, 14.81], [0.74, 1.51, 15.47], [-3.7, 7.57, 16.43], [0.74, 2.98, 17.18], [2.22, 3.03, 6.92], [0.74, 4.54, 7.48], [2.22, 4.55, 8.49], [0.74, 6.06, 9.17], [2.22, 4.55, 10.81], [0.74, 3.03, 11.48], [2.22, 3.03, 12.48], [0.74, 4.55, 13.16], [2.22, 3.03, 14.82], [0.74, 4.54, 15.52], [2.22, 4.55, 16.55], [0.69, 6.06, 17.19], [2.22, 6.06, 6.92], [0.74, 7.57, 7.48], [2.22, 7.58, 8.49], [0.74, 9.09, 9.17], [2.22, 7.58, 10.81], [0.74, 6.06, 11.48], [2.22, 6.06, 12.48], [0.74, 7.58, 13.15], [2.21, 6.06, 14.82], [0.74, 7.57, 15.48], [2.22, 7.58, 16.43], [0.75, 9.04, 17.19], [2.22, 9.09, 6.92], [0.74, 10.6, 7.48], [-3.69, 4.55, 8.49], [-5.17, 6.06, 9.17], [-3.69, 4.55, 10.81], [0.74, 9.09, 11.48], [2.22, 9.09, 12.48], [0.74, 10.61, 13.16], [2.22, 9.09, 14.81], [0.74, 10.6, 15.52], [-3.69, 4.55, 16.54], [-5.22, 6.07, 17.18], [-0.74, 9.09, 6.92], [3.69, 4.54, 7.48], [-0.74, 10.61, 8.49], [3.69, 6.06, 9.17], [-0.74, 10.61, 10.81], [-2.22, 9.09, 11.48], [-0.74, 9.09, 12.48], [3.69, 4.55, 13.16], [-0.74, 9.09, 14.8], [3.69, 4.55, 15.52], [-0.74, 10.61, 16.44], [3.69, 6.11, 17.18], [5.17, 6.06, 6.92], [3.69, 7.57, 7.48], [-0.74, 1.52, 8.49], [-2.22, 3.03, 9.17], [-0.74, 1.52, 10.81], [3.69, 6.06, 11.48], [5.17, 6.06, 12.48], [3.69, 7.58, 13.15], [5.17, 6.06, 14.8], [3.7, 7.59, 15.47], [-0.74, 1.52, 16.4], [-2.17, 3.03, 17.19], [1.62, 8.79, 28.87], [2.81, 6.36, 28.97], [3.39, 8.18, 27.04], [1.03, 6.97, 27.05], [1.62, 8.79, 25.05], [2.8, 6.36, 25.1], [3.39, 8.17, 23.14], [1.03, 6.97, 23.15], [1.6, 8.82, 21.26], [2.79, 6.27, 21.16], [3.39, 8.16, 19.36], [1.05, 7.06, 19.31], [-0.75, 1.51, 28.87], [0.44, 11.21, 28.97], [-4.88, 6.97, 27.04], [4.58, 5.75, 27.05], [-0.75, 1.51, 25.05], [0.44, 11.21, 25.1], [-4.88, 6.98, 23.14], [4.59, 5.75, 23.13], [-0.75, 1.52, 21.22], [0.53, 11.19, 21.16], [-4.88, 7.0, 19.36], [4.6, 5.74, 19.34], [0.44, 5.15, 28.87], [1.62, 2.72, 28.97], [2.21, 4.54, 27.04], [-0.15, 3.33, 27.05], [0.43, 5.15, 25.05], [1.62, 2.73, 25.1], [2.21, 4.54, 23.16], [-0.17, 3.34, 23.13], [0.46, 5.16, 21.26], [1.63, 2.82, 21.16], [2.21, 4.55, 18.87], [-0.18, 3.35, 19.34], [-1.93, 10.0, 28.87], [-0.74, 7.57, 28.97], [-0.15, 9.39, 27.04], [-2.52, 8.18, 27.05], [-1.93, 10.0, 25.05], [-0.75, 7.57, 25.1], [-0.16, 9.39, 23.15], [-2.52, 8.18, 23.15], [-1.96, 9.99, 21.26], [-0.75, 7.58, 21.17], [-0.25, 9.42, 19.31], [-2.54, 8.09, 19.31], [-3.11, 6.36, 28.87], [-1.92, 3.94, 28.97], [-1.33, 5.76, 27.04], [-3.7, 4.54, 27.05], [-3.11, 6.36, 25.05], [-1.93, 3.94, 25.1], [-1.33, 5.76, 23.15], [-3.7, 4.54, 23.16], [-3.09, 6.33, 21.26], [-2.02, 3.96, 21.16], [-1.24, 5.73, 19.31], [-3.7, 4.55, 18.86]], "largest_force_eV_per_A": 0.037}, "run_times": ["structure search with the learned potential PET-MAD and D3 (156 atoms): 131 s on 16 vCPUs (AMD EPYC).", "r²SCAN+rVV10 relaxation of a slab in our DFT code, 7 runs (60 to 156 atoms): 33 to 290 s each on 16 vCPUs (Intel Xeon).", "r²SCAN+rVV10 single point of a slab in our DFT code, 7 runs (60 to 156 atoms): 35 to 572 s each on 16 vCPUs (Intel Xeon)."]}